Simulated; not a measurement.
{"formula": "YCu2", "space_group": "Imma", "property": "dilute substitutional solute", "of": {"solute": "Ca"}, "method": {"name": "r²SCAN supercell, relaxed in a fixed cell and corrected for its strain", "program": "dft", "known_error": "In pure non-magnetic metals, plain r²SCAN missed 22 measured heats of solution by 0.13 eV on average and up to 0.5, 32 changes of volume by 0.6 Å³ and up to 3.8, with transition metals' the worst, and 18 bindings with a vacancy by 0.07 eV and up to 0.2, and all three heats at saturation were 0.3 to 0.7 eV too high; no compound was checked."}, "notes": ["One atom of Ca took the place of one of Y or Cu in a supercell of 48 atoms that repeats every 10.0 Å, and the atoms were relaxed in the fixed cell. Each of two unlike sites was calculated."], "caution": "The crystal's structure or ground state is in some doubt; see the notes after the results.", "structure": {"cell": {"a": 4.257, "b": 6.857, "c": 7.256}, "sites": [["Y", "4e", 0, 0.25, 0.0429], ["Cu", "8h", 0, 0.0522, 0.665]], "relaxed_in": "r²SCAN", "starting_structure": "a measured one from the Crystallography Open Database"}, "values": {"replaces": "Y", "heat_of_solution_from_its_element_eV": 0.1, "chemical_potential_of_the_replaced_atom_for_that_heat_from_its_element_eV": -0.45, "heat_of_solution_at_saturation_eV": 0.17, "change_of_volume_Å3_per_solute_atom": 1.0}, "ground_state": {"method": "r²SCAN", "program": "dft", "energy_above_hull_meV_per_atom": 0, "magnetic_order": "none"}, "notes_on_the_results": {"notes": ["Its heat of solution on Y is 0.10 eV, counted from fcc Ca (space group Fm-3m). That is for the growth of the host that favours the solute most, with a chemical potential, counted from the element at 0 K, of −0.45 eV for Y, in equilibrium with solid YCu₅ from the Materials Project. The heat would be 1.70 eV on Cu, in the growth that favours each. So those differences needn't be site preferences. The Ca prefers the site of Y to that of Cu by 1.71 eV where the host is grown poorest in Y, and the site of Y to that of Cu by 1.38 eV where it is poorest in Cu. At saturation the heat on Y is 0.17 eV, with chemical potentials, counted from the elements at 0 K, of −0.07 eV for Ca and −0.45 eV for Y, in equilibrium with solid YCu₅ from the Materials Project and solid CaCu from the Materials Project. The higher the heat at saturation, the less dissolves.", "With the Ca on Y, relaxing moves the nearest atoms: 12 Cu by 0.02 Å outwards on average; 2 Y by under 0.01 Å. The Ca ends 0.03 Å off the site, and as nearest neighbours has 12 Cu at 2.96 to 3.13 Å and 2 Y at 3.49 Å. By the cell's stress and the host's bulk modulus, each atom of Ca would swell the crystal by 1.0 Å³, or 6% of a mean atom's volume. This state has no moments, and no run started with one on the solute.", "On Cu the Ca would change the volume by +18.9 Å³, and has 4 Cu at 2.62 to 2.74 Å and 2 Y at 3.08 Å.", "No site between the atoms was calculated. Each cell was relaxed again after the Ca had been pushed 0.3 Å off its place, so that no symmetry could hold it. That gained no more than 0.02 eV. A lower form may still have been missed. Zero-point motion and the entropy of vibrations are left out.", "The remaining notes are on the crystal's structure and ground state.", "Learned potentials relaxed some other structures of this formula and put them higher, and DFT didn't calculate them, so one may still be lower."]}, "run_times": {"this_property": ["Choice of a supercell: 3 s on 16 vCPUs (AMD EPYC).", "r²SCAN single point (6 atoms, 1,728 k-points): 2.3 min on 4 vCPUs (Intel Xeon 6975P-C).", "r²SCAN single point, 6 runs: from 34 s (6 atoms, 1,728 k-points) to 3.8 min (48 atoms, 6×6×6 k-mesh) on 16 vCPUs (AMD EPYC), summing to 8.9 min.", "r²SCAN relaxation in a fixed cell, 6 runs (48 atoms, 16 k-points): from 26 s (4 steps) to 62 s (5 steps) on 16 vCPUs, summing to 4.5 min.", "Together these used 3.8 vCPU-hours.", "Its runs, timed or not, include those on the perfect crystal, but not any shared ones behind its elements' energies and its competing phases."]}}